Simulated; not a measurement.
{"formula": "Lu4Zr3O12", "space_group": "P-1", "property": "lattice thermal conductivity", "of": {"temperature_K": 600}, "method": {"name": "the phonons' Boltzmann equation with three-phonon, four-phonon and isotope scattering, and wave-like tunnelling between branches, on forces from r²SCAN", "program": "The DFT code, phono3py 4.13 and FourPhonon 1.3, with our own scripts for the force constants", "known_error": "In our test of r²SCAN near 300 K on 7 crystals with such strongly damped phonons, it was typically a factor of 1.4 from the measured value, and mostly too low."}, "notes": ["The crystal is taken as perfectly ordered, and any mixing of its elements on one kind of site, as in a solid solution, would usually lower the conductivity, and greatly if their masses differ widely.", "The conductivity is a mean over directions, for the perfect lattice as it is at 0 K, whether or not that survives to this temperature.", "The force constants were fitted to the forces in 142 randomly displaced supercells, with Born charges found by perturbation theory with r²SCAN.", "The strongest bonds set the cubic forces' share, which says little of a loosely held atom.", "The carriers' medians are weighted by the heat that each mode carries, and that of the free path needn't be the product of the other two. These medians follow whichever modes still carry the heat, so more scattering can raise them.", "Branches are counted from the lowest at each wavevector.", "The phonons' mesh has 343 wavevectors, and a listed mode's share of the heat is that of all its equivalent wavevectors together. The modes nearest Γ also stand for the longer waves that the mesh misses, so their shares, and those of the lowest frequencies, depend on the mesh.", "Tunnelling between branches is in the conductivity, and is left out of the shares of the heat and of the medians.", "An element's sites are numbered in the order in which the structure lists them.", "Wavevectors q are in the reciprocal axes of the conventional cell.", "The remaining notes are on the crystal's structure and ground state.", "The gap in r²SCAN is typically 20 to 30% too narrow, by our tests."], "caution": "Some of these results are doubtful; see the notes after them.", "values": {"conductivity_W_per_m_K": 2.7, "conductivity_by_axis_W_per_m_K": {"a": 2.5, "b": 3.0, "c": 2.5}, "principal_conductivities_W_per_m_K": [2.4, 2.7, 3.1], "isotopically_pure_conductivity_W_per_m_K": 2.7, "conductivity_in_100_nm_grains_W_per_m_K": 2.2, "conductivity_by_axis_within_one_100_nm_grain_W_per_m_K": {"a": 2.0, "b": 2.4, "c": 2.0}, "frequency_below_which_heat_is_carried_in_100_nm_grains_cm-1": {"50%": 61, "90%": 280}, "percent_of_heat_by_the_lowest_three_branches_in_100_nm_grains": 70, "lattice_thermal_diffusivity_mm2_per_s": 0.89, "isochoric_heat_capacity_MJ_per_m3_K": 3.04, "heat_carriers": {"median_free_path_nm": 23, "median_speed_km_per_s": 2.9, "median_lifetime_ps": 6.4, "percent_of_heat_capacity_that_carries_half_the_heat": 0.35}, "frequency_below_which_heat_is_carried_cm-1": {"50%": 53, "90%": 190}, "percent_of_heat_by_frequency_cm-1": {"0 to 50": 47, "50 to 100": 33, "100 to 150": 7, "150 to 200": 4, "200 to 250": 1, "250 to 300": 1, "300 to 350": 1, "350 to 400": 1, "over 400": 4}, "percent_of_heat_by_branch": {"1": 22, "2": 35, "3": 21, "4": 1, "5": 1, "6": 1, "7 to 57": 19}, "modes_that_carry_the_most_heat": [{"branch": 2, "at": "q = (0, 0, 1/7)", "equivalent_wavevectors": 2, "frequency_cm-1": 25, "speed_km_per_s": 3.3, "lifetime_ps": 44, "percent_of_heat": 4.3}, {"branch": 3, "at": "q = (0, 1/7, 0)", "equivalent_wavevectors": 2, "frequency_cm-1": 48, "speed_km_per_s": 5.8, "lifetime_ps": 11, "percent_of_heat": 3.4}, {"branch": 2, "at": "q = (1/7, 0, 0)", "equivalent_wavevectors": 2, "frequency_cm-1": 27, "speed_km_per_s": 3.4, "lifetime_ps": 29, "percent_of_heat": 3.1}, {"branch": 1, "at": "q = (0, 1/7, 0)", "equivalent_wavevectors": 2, "frequency_cm-1": 27, "speed_km_per_s": 3.3, "lifetime_ps": 31, "percent_of_heat": 3.1}, {"branch": 3, "at": "q = (1/7, 0, 0)", "equivalent_wavevectors": 2, "frequency_cm-1": 46, "speed_km_per_s": 5.6, "lifetime_ps": 9.7, "percent_of_heat": 2.8}, {"branch": 2, "at": "q = (0, 1/7, 0)", "equivalent_wavevectors": 2, "frequency_cm-1": 28, "speed_km_per_s": 3.5, "lifetime_ps": 25, "percent_of_heat": 2.7}, {"branch": 2, "at": "q = (1/7, 0, −1/7)", "equivalent_wavevectors": 2, "frequency_cm-1": 35, "speed_km_per_s": 3.3, "lifetime_ps": 27, "percent_of_heat": 2.7}, {"branch": 2, "at": "q = (1/7, −1/7, 0)", "equivalent_wavevectors": 2, "frequency_cm-1": 33, "speed_km_per_s": 3.2, "lifetime_ps": 27, "percent_of_heat": 2.5}], "heat_capacity_weighted_anharmonic_linewidth_percent_of_frequency": 5.4, "cubic_forces_at_classical_thermal_displacements_percent_of_harmonic": 19, "four_phonon_percent_of_heat_carrying_phonons_scattering": 13, "tunnelling_percent_of_conductivity": 27}, "structure": {"cell": {"a": 6.267, "b": 6.287, "c": 6.432, "alpha": 99.78, "beta": 98.94, "gamma": 99.42}, "sites": [["Lu", "2i", 0.307, 0.1355, 0.6108], ["Lu", "2i", 0.3892, 0.6984, 0.865], ["Zr", "1a", 0, 0, 0], ["Zr", "2i", 0.1498, 0.6048, 0.3257], ["O", "2i", 0.0335, 0.6767, 0.8922], ["O", "2i", 0.0814, 0.9207, 0.3111], ["O", "2i", 0.1736, 0.4278, 0.5738], ["O", "2i", 0.3162, 0.0706, 0.9404], ["O", "2i", 0.4153, 0.5804, 0.1783], ["O", "2i", 0.416, 0.8132, 0.5683]], "relaxed_in": "r²SCAN", "starting_structure": "a calculated one from the Materials Project"}, "ground_state": {"method": "r²SCAN", "program": "dft", "energy_above_hull_meV_per_atom": 0, "magnetic_order": "none"}, "notes_on_the_results": {"notes": ["The direction of the lowest principal value lies 38° from c.", "The conductivity would be 12% higher without four-phonon scattering, and unchanged in the relaxation-time approximation.", "Our own correction for the longest sound waves, which phono3py's mesh samples poorly, gives 15% of the conductivity.", "The grains' walls are taken to scatter every phonon. The conductivity in grains includes 0.72 W/(m K) of tunnelling, which was calculated again with the walls' scattering added to the modes' widths. The values by axis within one grain include tunnelling.", "Tunnelling isn't calculated again for the mean values without four-phonon scattering and with one isotope of each element, but is held at 0.72 W/(m K).", "By the fitted force constants, the lowest optical mode at Γ is 100 cm⁻¹, with 90% of its kinetic energy on Lu (69% on Lu2 and 22% on Lu1); and the lowest mode of the waves that double the cell, at q = (1/2, 0, 1/2), is 52 cm⁻¹, with 46% of its kinetic energy on Lu (31% on Lu2 and 15% on Lu1), 31% on Zr (31% on Zr2) and 23% on O. A mode can be low because its atoms are heavy, so these shares needn't show which atom is held most loosely.", "At 600 K its phonons are strongly damped. Heat then also shifts their frequencies, which is left out, and can change the value by a third or more.", "A separate calculation of its harmonic spectrum, by frozen waves, found no imaginary mode at its own wavevectors."]}, "run_times": {"this_property": ["Drawing of randomly displaced supercells: 4 s on 4 vCPUs (AMD EPYC).", "r²SCAN single point, 116 runs: from 10 s (76 atoms, 4 k-points) to 38 s (95 atoms, 9 k-points) on 16 vCPUs, summing to 34 min.", "r²SCAN single point, 30 runs: from 20 s (57 atoms, 4 k-points) to 31 s (95 atoms, 2 k-points) on 4 vCPUs (AMD EPYC), summing to 12 min.", "r²SCAN DFPT permittivity and Born charges with their ground state (19 atoms, 48 k-points, further k-points of its own for the field's response): 2.9 min on 4 vCPUs (AMD EPYC 7R43).", "phono3py and FourPhonon, phonon Boltzmann transport with three-phonon scattering and randomly sampled four-phonon processes, after a fit of force constants to given forces (19 atoms, 343 three-phonon q-points): 12 min on 16 vCPUs (AMD EPYC).", "Together these used 13 vCPU-hours."]}}